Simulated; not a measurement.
{"formula": "TeI", "space_group": "C2/m", "property": "electric field gradients and quadrupole couplings", "method": {"name": "r²SCAN+rVV10", "program": "dft", "known_error": "In our tests on 74 crystals, 83 quadrupole couplings of various elements lay typically 10% from the measured ones, and within 25% four times in five, though small ones can be far off."}, "notes": ["The gradients are for atoms at rest. Vzz is the tensor's principal value of largest size. A coupling is the size of eQVzz/h, for the isotope's tabulated quadrupole moment Q (Stone, IAEA, INDC(NDS)-0833, 2021). A site's number counts its element's sites in the structure's order.", "Spin–orbit coupling is left out, which can move the gradients at and beside Te and I. In our tests it moved some heavy elements' by next to nothing, and Bi's in Bi₂Se₃ by over half.", "The remaining notes are on the crystal's structure and ground state.", "With spin–orbit coupling a gap in r²SCAN+rVV10 is usually too narrow, so it needn't be nearer the real one than the gap without."], "caution": "The crystal's structure or ground state is in some doubt; see the notes after the results.", "values": {"sites": {"Te1": {"Vzz_1e21_V_per_m2": 40.4, "asymmetry": 0.37}, "Te2": {"Vzz_1e21_V_per_m2": -93.3, "asymmetry": 0.04}, "I1": {"Vzz_1e21_V_per_m2": 98.8, "asymmetry": 0.01, "Vzz_axis": "towards a neighbouring Te", "isotope": "127I", "quadrupole_coupling_size_MHz": 1644, "highest_NQR_line_MHz": 493}, "I2": {"Vzz_1e21_V_per_m2": -36.9, "asymmetry": 0.41, "Vzz_axis": "at 89° to its shortest bond (to Te)", "isotope": "127I", "quadrupole_coupling_size_MHz": 614, "highest_NQR_line_MHz": 179}}}, "structure": {"cell": {"a": 15.622, "b": 4.199, "c": 12.144, "beta": 128.93}, "sites": [["Te", "4i", 0.0813, 0, 0.3433], ["Te", "4i", 0.302, 0, 0.6833], ["I", "4i", 0.1049, 0, 0.9403], ["I", "4i", 0.3431, 0, 0.3122]], "relaxed_in": "r²SCAN+rVV10", "starting_structure": "a measured one from the Crystallography Open Database"}, "ground_state": {"method": "r²SCAN+rVV10", "program": "dft", "energy_above_hull_meV_per_atom": 0, "magnetic_order": "none"}, "notes_on_the_results": {"notes": ["By Löwdin's projections, I1's p orbital along the axis of Vzz holds 1.26 electrons, and the two across it 1.94 each on average; I2's p orbital along the axis of Vzz holds 1.91 electrons, and the two across it 1.66 each on average. These counts move charge from anions to cations, so they compare only between sites with like neighbours, and to about 0.03 electron. In our tests such counts followed large changes of a gradient, but not always those of about 10%.", "The remaining notes are on the crystal's structure and ground state.", "At its size, the gap in r²SCAN+rVV10 is typically 20 to 40% too narrow, by our tests, and can be under half the real one."]}, "run_times": {"this_property": ["r²SCAN+rVV10 single point with electric field gradients (8 atoms, 120 k-points): 21 s on 4 vCPUs (AMD EPYC).", "r²SCAN+rVV10 single point (8 atoms, 120 k-points): 27 s on 4 vCPUs (AMD EPYC).", "Together these used 3.2 vCPU-minutes."]}}